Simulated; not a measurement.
{"material": "amorphous Dy₀.₈Hf₀.₂O₁.₆ on monolayer WSe₂", "family": "amorphous insulators on monolayer channels", "design": {"channel": "WSe2", "host": "Dy", "guest": "Hf", "share": 0.2, "nitrogen": 0}, "what": "one periodic stack of partly crystallised Dy₀.₈Hf₀.₂O₁.₆ and monolayer WSe₂, with two interfaces", "formula": "Dy36Hf9W12H8O76Se24", "method": "A stack is periodic, with one perfect trigonal prismatic sheet of 12 formula units between the two faces of a film of the insulator. The film was melted and quenched alone by the learned potential PET-MAD, with every mass set to 25 u, and four hydrogens on each face, which extra anions balance (two H₂O in an oxide). Restraints kept it within 21 Å, the anions apart, and each hydrogen on an anion near its face. That potential, with D3's dispersion, laid the sheet on the film and set the stack's height. Then r²SCAN+rVV10 relaxed its atoms for up to about eight steps at Γ, and r²SCAN at one other k-point lined up the sheet and the film's middle by the potentials at their atoms. The insulator's edges are medians over 6 cells of the glass alone, which PET-MAD quenched and r²SCAN relaxed. They are from PBE0 with 1/ε∞ of exact exchange, in one snapshot of PET-MAD's zero-point and 300 K vibrations. The sheet is cut from the 2H crystal, as r²SCAN+rVV10 relaxes that. Its edges are the free sheet's in HSE06, each moved as spin–orbit coupling moves r²SCAN's. The code is our DFT code, but for the crystal, the spin–orbit shifts and the glass's ε∞, which are VASP's.", "check_against_measurements": {"summary": "This method failed its check, against 20 barriers for holes by photoemission on MoS₂ and WS₂ of one or more layers. A change of insulator was 1.31 eV off (root mean square), where 0.5 was allowed and predicting no change gives 1.28. The values were 1.0 eV off, and the worst, one each of TiO₂ and ZnO, 2.5 eV. Three changes of channel on silica were 0.95 eV off, against 0.57. Six conduction edges by internal photoemission were from 0.4 eV too low to 1.4 eV too high. These figures are from before hydrogen was tethered to the anions in the melt. The channel's gap, which the barrier for electrons subtracts, is unchecked, as are the density, the permittivity and the bonds.", "properties": {}}, "known_limit": "Where our DFT code holds a lanthanide's 4f shell in the core, it uses pslibrary's PAW files with an added f projector. That projector was set by agreement with VASP, so a repeat in VASP isn't wholly independent.", "caveats": ["The barriers rest on the dipoles of the film's faces, which the potential and the assumed amount of hydrogen set, and the standard errors leave that out. The potential feels no long-range field, and nothing keeps a film unpolarised. So a stack's barriers are for the film's middle, between faces whose own can differ by 2 eV. An insulator that is grown on a sheet may meet it quite differently, and its screening of the sheet's gap isn't included.", "A stack has a gap if r²SCAN gives it over 0.3 eV at its one k-point. The others are averaged in, and the mean is unsound if they are the majority.", "The learned potential treated Dy as Y. DFT has Dy with its 4f shell in the core, so the edges leave out any 4f levels.", "By our own rule, a cell is partly crystallised if its cations' strongest Bragg peak is over half a perfect crystal's. Glassy ones have 0.15 to 0.4 of it, and some lie between.", "The hybrid's gaps of these glasses can miss those of real films by about 2 eV either way. Silica's is 9.9 eV against a measured 8.9 (Afanas'ev and Stesmans, 2000).", "The quick quench leaves defects in some films, such as molecules of water, or silicon with under four anions."], "this_stack": {"electron_barrier_ev": 2.37, "hole_barrier_ev": 1.379, "r2scan_gap_at_one_k_point_ev": 2.139}, "mean_of_all_stacks": {"electron_barrier_ev": 2.505, "hole_barrier_ev": 1.246, "percent_with_a_gap": 100.0}, "partly_crystallised": true, "strongest_bragg_peak_of_the_cations": 0.529, "closest_pair_across_without_hydrogen": {"atoms": "Se–O", "angstrom": 2.89}, "hydrogens_on_no_anion": 0, "oxygens_with_two_or_more_hydrogens": 0, "quench_ps": 15.0, "structure_from_learned_potential": {"lattice_angstrom": [[11.424, 0.0, 0.0], [-5.712, 9.894, 0.0], [0.0, 0.0, 23.24]], "sites_fractional": [["W", 0.1989, 0.6861, 0.0579], ["Se", 0.8657, 0.3506, 0.9854], ["Se", 0.8642, 0.3506, 0.1285], ["W", 0.3645, 0.0164, 0.0564], ["Se", 0.0328, 0.6847, 0.9864], ["Se", 0.0304, 0.6837, 0.1293], ["W", 0.1993, 0.1841, 0.0564], ["Se", 0.8647, 0.8505, 0.9855], ["Se", 0.8643, 0.8505, 0.1271], ["W", 0.3664, 0.5182, 0.0583], ["Se", 0.032, 0.1842, 0.9849], ["Se", 0.0338, 0.1845, 0.1278], ["W", 0.5315, 0.8507, 0.0575], ["Se", 0.2002, 0.5191, 0.9879], ["Se", 0.1974, 0.5182, 0.1287], ["W", 0.5324, 0.353, 0.057], ["Se", 0.1984, 0.0169, 0.9847], ["Se", 0.1984, 0.0168, 0.1277], ["W", 0.6976, 0.6829, 0.0572], ["Se", 0.3655, 0.3518, 0.9859], ["Se", 0.3649, 0.3502, 0.1291], ["W", 0.8643, 0.0178, 0.0565], ["Se", 0.5324, 0.6846, 0.9861], ["Se", 0.532, 0.6843, 0.1297], ["W", 0.6988, 0.1837, 0.0564], ["Se", 0.3653, 0.85, 0.9853], ["Se", 0.3656, 0.8516, 0.1295], ["W", 0.8644, 0.5176, 0.0573], ["Se", 0.5318, 0.1851, 0.9856], ["Se", 0.5318, 0.1849, 0.1265], ["W", 0.0317, 0.8505, 0.0569], ["Se", 0.6987, 0.5177, 0.9852], ["Se", 0.6982, 0.5175, 0.1293], ["W", 0.0312, 0.3506, 0.0572], ["Se", 0.6969, 0.016, 0.9849], ["Se", 0.6981, 0.0176, 0.1283], ["O", 0.5476, 0.5261, 0.8585], ["Hf", 0.7242, 0.5433, 0.3229], ["O", 0.6294, 0.6666, 0.5381], ["O", 0.6051, 0.845, 0.4077], ["Hf", 0.9282, 0.2236, 0.3919], ["Dy", 0.7553, 0.9294, 0.5738], ["Dy", 0.7578, 0.2669, 0.2883], ["Dy", 0.0582, 0.5963, 0.3218], ["O", 0.5417, 0.4503, 0.2791], ["Hf", 0.3364, 0.224, 0.5654], ["O", 0.2087, 0.1348, 0.2614], ["Dy", 0.991, 0.7617, 0.8136], ["O", 0.5225, 0.325, 0.759], ["O", 0.8423, 0.4826, 0.277], ["O", 0.7433, 0.3628, 0.6228], ["Dy", 0.2013, 0.5101, 0.718], ["O", 0.3971, 0.5426, 0.4482], ["O", 0.9257, 0.9019, 0.6161], ["Dy", 0.3922, 0.8478, 0.8197], ["O", 0.0774, 0.6135, 0.4173], ["O", 0.7526, 0.4386, 0.4983], ["O", 0.4189, 0.6889, 0.8573], ["O", 0.3101, 0.7458, 0.7304], ["Dy", 0.9266, 0.6624, 0.4489], ["O", 0.9313, 0.0323, 0.5077], ["O", 0.7248, 0.5977, 0.6567], ["O", 0.3308, 0.4577, 0.7649], ["O", 0.3447, 0.0536, 0.5406], ["Hf", 0.4283, 0.9206, 0.5625], ["O", 0.3811, 0.8681, 0.4761], ["O", 0.7367, 0.1151, 0.3544], ["O", 0.705, 0.546, 0.4113], ["O", 0.2336, 0.589, 0.5268], ["O", 0.9585, 0.6609, 0.5501], ["Dy", 0.909, 0.314, 0.6541], ["Dy", 0.6747, 0.5042, 0.5733], ["O", 0.4835, 0.7844, 0.5877], ["O", 0.1588, 0.0116, 0.3777], ["O", 0.2126, 0.0792, 0.6272], ["Dy", 0.6252, 0.738, 0.8292], ["Dy", 0.0399, 0.2518, 0.5263], ["Dy", 0.328, 0.4571, 0.8549], ["O", 0.9314, 0.6942, 0.3446], ["Dy", 0.0254, 0.0711, 0.8273], ["O", 0.8858, 0.1802, 0.2469], ["O", 0.4607, 0.9931, 0.6442], ["O", 0.4759, 0.3746, 0.5047], ["O", 0.5892, 0.899, 0.7822], ["O", 0.8855, 0.8994, 0.2648], ["Dy", 0.3916, 0.8759, 0.2981], ["O", 0.9472, 0.0651, 0.3713], ["O", 0.1774, 0.8016, 0.2782], ["O", 0.9519, 0.0194, 0.736], ["O", 0.4533, 0.0489, 0.8653], ["O", 0.2332, 0.2339, 0.8514], ["O", 0.1094, 0.4533, 0.8581], ["O", 0.6519, 0.6807, 0.335], ["Hf", 0.0854, 0.5933, 0.5703], ["O", 0.6302, 0.0269, 0.5386], ["Dy", 0.8806, 0.5563, 0.6949], ["Dy", 0.4967, 0.4814, 0.7073], ["O", 0.3827, 0.565, 0.6572], ["O", 0.644, 0.3352, 0.3523], ["O", 0.3861, 0.0395, 0.745], ["O", 0.0951, 0.8795, 0.4762], ["Dy", 0.6321, 0.6858, 0.4394], ["Dy", 0.0549, 0.1206, 0.657], ["O", 0.2615, 0.4625, 0.2399], ["O", 0.2058, 0.1647, 0.4833], ["O", 0.2912, 0.3569, 0.3439], ["Dy", 0.7444, 0.2567, 0.5358], ["O", 0.836, 0.2061, 0.4647], ["Hf", 0.9057, 0.3535, 0.827], ["Dy", 0.2865, 0.6665, 0.4349], ["Dy", 0.5987, 0.0208, 0.4328], ["O", 0.2322, 0.3252, 0.5748], ["Dy", 0.7248, 0.9012, 0.3239], ["Dy", 0.3489, 0.1393, 0.8155], ["O", 0.9667, 0.3895, 0.5578], ["O", 0.218, 0.7994, 0.5961], ["O", 0.1451, 0.9744, 0.8108], ["O", 0.9026, 0.1472, 0.6038], ["Dy", 0.2479, 0.8807, 0.6903], ["Dy", 0.3127, 0.025, 0.4431], ["O", 0.5396, 0.8168, 0.2737], ["O", 0.4823, 0.3378, 0.625], ["O", 0.4286, 0.994, 0.3733], ["O", 0.9043, 0.1798, 0.8205], ["Dy", 0.0898, 0.8901, 0.5688], ["Hf", 0.2987, 0.3412, 0.4304], ["Dy", 0.5492, 0.1956, 0.6873], ["O", 0.0615, 0.5465, 0.6527], ["Hf", 0.5965, 0.3494, 0.4399], ["Dy", 0.0646, 0.8977, 0.3034], ["O", 0.7139, 0.2813, 0.8427], ["Dy", 0.4216, 0.2496, 0.3108], ["Hf", 0.0138, 0.9919, 0.4401], ["Dy", 0.1218, 0.2886, 0.2768], ["O", 0.0733, 0.3031, 0.6939], ["O", 0.1711, 0.746, 0.8427], ["O", 0.8533, 0.811, 0.4366], ["O", 0.8555, 0.8512, 0.8361], ["O", 0.7164, 0.9142, 0.6679], ["O", 0.1107, 0.3183, 0.4358], ["O", 0.7984, 0.603, 0.7707], ["O", 0.0216, 0.7727, 0.7119], ["Dy", 0.8224, 0.8005, 0.6991], ["Dy", 0.5028, 0.7871, 0.6854], ["Dy", 0.4008, 0.5683, 0.5619], ["O", 0.6079, 0.6901, 0.7374], ["O", 0.9023, 0.5436, 0.8628], ["O", 0.9879, 0.3613, 0.3285], ["Dy", 0.7724, 0.0544, 0.748], ["O", 0.5185, 0.1277, 0.2625], ["Dy", 0.6734, 0.4463, 0.8294], ["O", 0.4059, 0.2481, 0.4042], ["O", 0.2964, 0.6639, 0.3388], ["O", 0.5685, 0.1791, 0.4711], ["O", 0.731, 0.1949, 0.7095], ["Dy", 0.4316, 0.5859, 0.2947], ["O", 0.9526, 0.4426, 0.7521], ["H", 0.2155, 0.122, 0.2206], ["H", 0.8545, 0.1166, 0.2156], ["H", 0.8541, 0.8626, 0.2268], ["H", 0.5098, 0.1305, 0.221], ["H", 0.9238, 0.5557, 0.9033], ["H", 0.5499, 0.1156, 0.8624], ["H", 0.1263, 0.5032, 0.8937], ["H", 0.1414, 0.6512, 0.8471]]}, "structure_after_r2scan": {"lattice_angstrom": [[11.424, 0.0, 0.0], [-5.712, 9.894, 0.0], [0.0, 0.0, 23.24]], "sites_fractional": [["W", 0.227, 0.7074, 0.0549], ["Se", 0.8951, 0.3718, 0.9837], ["Se", 0.893, 0.3736, 0.1271], ["W", 0.3945, 0.0402, 0.0541], ["Se", 0.0607, 0.7077, 0.983], ["Se", 0.0598, 0.7064, 0.127], ["W", 0.2274, 0.2067, 0.0552], ["Se", 0.8948, 0.875, 0.983], ["Se", 0.8944, 0.8733, 0.1257], ["W", 0.3943, 0.5407, 0.0558], ["Se", 0.0609, 0.2077, 0.9834], ["Se", 0.0618, 0.2069, 0.1275], ["W", 0.56, 0.8724, 0.0547], ["Se", 0.2277, 0.5401, 0.9845], ["Se", 0.2281, 0.5425, 0.1278], ["W", 0.5601, 0.3744, 0.0546], ["Se", 0.2278, 0.0408, 0.9823], ["Se", 0.2284, 0.0394, 0.1263], ["W", 0.727, 0.7066, 0.0547], ["Se", 0.3922, 0.3733, 0.9835], ["Se", 0.3941, 0.3738, 0.1277], ["W", 0.8937, 0.041, 0.0552], ["Se", 0.5609, 0.7064, 0.9831], ["Se", 0.5614, 0.7071, 0.1275], ["W", 0.727, 0.2059, 0.0546], ["Se", 0.3936, 0.8728, 0.9823], ["Se", 0.394, 0.8736, 0.1268], ["W", 0.8935, 0.5401, 0.0548], ["Se", 0.5611, 0.2077, 0.9823], ["Se", 0.5609, 0.2081, 0.1255], ["W", 0.0614, 0.8739, 0.0546], ["Se", 0.7266, 0.5404, 0.9827], ["Se", 0.727, 0.5401, 0.1269], ["W", 0.0616, 0.3741, 0.0563], ["Se", 0.7267, 0.0392, 0.9824], ["Se", 0.7252, 0.0386, 0.1266], ["O", 0.5325, 0.5009, 0.8566], ["Hf", 0.7242, 0.5427, 0.3225], ["O", 0.6311, 0.6732, 0.5385], ["O", 0.5827, 0.8273, 0.4086], ["Hf", 0.918, 0.2067, 0.3934], ["Dy", 0.7346, 0.9131, 0.5795], ["Dy", 0.7555, 0.2645, 0.2914], ["Dy", 0.0596, 0.5982, 0.3244], ["O", 0.542, 0.4527, 0.2786], ["Hf", 0.3362, 0.2262, 0.5628], ["O", 0.2028, 0.1386, 0.264], ["Dy", 0.9735, 0.7443, 0.8164], ["O", 0.5202, 0.3136, 0.7513], ["O", 0.8451, 0.4809, 0.2786], ["O", 0.7273, 0.3554, 0.6207], ["Dy", 0.1934, 0.5004, 0.7161], ["O", 0.3895, 0.5463, 0.4512], ["O", 0.901, 0.8847, 0.6239], ["Dy", 0.3753, 0.8182, 0.8271], ["O", 0.0822, 0.6202, 0.4187], ["O", 0.7527, 0.4349, 0.4967], ["O", 0.4082, 0.6673, 0.8652], ["O", 0.2968, 0.731, 0.7387], ["Dy", 0.9259, 0.6647, 0.4482], ["O", 0.9563, 0.0199, 0.5194], ["O", 0.7131, 0.5916, 0.658], ["O", 0.319, 0.4443, 0.764], ["O", 0.416, 0.0993, 0.5644], ["Hf", 0.4245, 0.9193, 0.5692], ["O", 0.378, 0.8784, 0.4826], ["O", 0.7291, 0.1064, 0.3567], ["O", 0.7081, 0.5473, 0.4103], ["O", 0.234, 0.6099, 0.5296], ["O", 0.9398, 0.6562, 0.5515], ["Dy", 0.892, 0.306, 0.6549], ["Dy", 0.6739, 0.5084, 0.5715], ["O", 0.4911, 0.7866, 0.5905], ["O", 0.1607, 0.0116, 0.378], ["O", 0.1814, 0.092, 0.6104], ["Dy", 0.6119, 0.7162, 0.8308], ["Dy", 0.0258, 0.2418, 0.53], ["Dy", 0.314, 0.4353, 0.8534], ["O", 0.9313, 0.6956, 0.3456], ["Dy", 0.0045, 0.0509, 0.8312], ["O", 0.8963, 0.1945, 0.2473], ["O", 0.4465, 0.9512, 0.6571], ["O", 0.4851, 0.3851, 0.4991], ["O", 0.5735, 0.8807, 0.788], ["O", 0.8758, 0.8935, 0.2645], ["Dy", 0.3875, 0.8724, 0.298], ["O", 0.9318, 0.0459, 0.3699], ["O", 0.1736, 0.8032, 0.2794], ["O", 0.9329, 0.0085, 0.7422], ["O", 0.4388, 0.0373, 0.8499], ["O", 0.217, 0.2161, 0.8487], ["O", 0.1033, 0.4399, 0.8586], ["O", 0.649, 0.6773, 0.3369], ["Hf", 0.0749, 0.5959, 0.5708], ["O", 0.6243, 0.0224, 0.5403], ["Dy", 0.8622, 0.5451, 0.6958], ["Dy", 0.4875, 0.4729, 0.7046], ["O", 0.3665, 0.5588, 0.6565], ["O", 0.6424, 0.3355, 0.3503], ["O", 0.3252, 0.0525, 0.7211], ["O", 0.0947, 0.8757, 0.4753], ["Dy", 0.629, 0.6801, 0.441], ["Dy", 0.026, 0.1007, 0.6612], ["O", 0.2619, 0.4597, 0.2411], ["O", 0.2318, 0.147, 0.4847], ["O", 0.2941, 0.3682, 0.3498], ["Dy", 0.7328, 0.2514, 0.5361], ["O", 0.836, 0.1926, 0.4691], ["Hf", 0.8974, 0.3423, 0.8281], ["Dy", 0.2954, 0.6821, 0.4358], ["Dy", 0.594, 0.0109, 0.4377], ["O", 0.2472, 0.3484, 0.5444], ["Dy", 0.7172, 0.8921, 0.3265], ["Dy", 0.3256, 0.124, 0.8054], ["O", 0.9604, 0.3885, 0.56], ["O", 0.2022, 0.8108, 0.5951], ["O", 0.1259, 0.9548, 0.8151], ["O", 0.8849, 0.1365, 0.6055], ["Dy", 0.2239, 0.8504, 0.6911], ["Dy", 0.3145, 0.0234, 0.4425], ["O", 0.5347, 0.8111, 0.2742], ["O", 0.4717, 0.3577, 0.6212], ["O", 0.4229, 0.9754, 0.3762], ["O", 0.8947, 0.1693, 0.8221], ["Dy", 0.0534, 0.8882, 0.5669], ["Hf", 0.3019, 0.3395, 0.4396], ["Dy", 0.5239, 0.1789, 0.6749], ["O", 0.0535, 0.5524, 0.654], ["Hf", 0.5984, 0.3501, 0.438], ["Dy", 0.0591, 0.8976, 0.3046], ["O", 0.7047, 0.261, 0.8429], ["Dy", 0.4181, 0.2546, 0.3109], ["Hf", 0.0199, 0.9971, 0.4408], ["Dy", 0.1245, 0.2937, 0.284], ["O", 0.0668, 0.2988, 0.6862], ["O", 0.1531, 0.725, 0.8456], ["O", 0.8521, 0.8163, 0.4383], ["O", 0.8378, 0.8314, 0.8402], ["O", 0.7055, 0.9086, 0.6741], ["O", 0.0954, 0.2564, 0.4376], ["O", 0.7799, 0.5898, 0.772], ["O", 0.0025, 0.7579, 0.7175], ["Dy", 0.805, 0.7878, 0.7064], ["Dy", 0.4894, 0.7803, 0.6882], ["Dy", 0.397, 0.5717, 0.5596], ["O", 0.5918, 0.6771, 0.7396], ["O", 0.8879, 0.5253, 0.8623], ["O", 0.9846, 0.3585, 0.3367], ["Dy", 0.7484, 0.045, 0.752], ["O", 0.5147, 0.1277, 0.2645], ["Dy", 0.6552, 0.4209, 0.8245], ["O", 0.4063, 0.2516, 0.403], ["O", 0.2911, 0.6632, 0.3389], ["O", 0.5662, 0.1762, 0.4662], ["O", 0.7044, 0.1762, 0.7045], ["Dy", 0.4272, 0.5845, 0.2994], ["O", 0.9307, 0.4198, 0.7506], ["H", 0.2073, 0.129, 0.2229], ["H", 0.8665, 0.12, 0.221], ["H", 0.836, 0.8454, 0.2294], ["H", 0.5046, 0.1282, 0.2232], ["H", 0.9034, 0.5332, 0.9032], ["H", 0.5364, 0.1034, 0.8508], ["H", 0.1352, 0.5136, 0.8858], ["H", 0.1156, 0.629, 0.8409]]}, "definitions": "The barrier for holes is the channel's valence edge less the insulator's, and that for electrons is the insulator's conduction edge less the channel's. By our own rule, the glass's valence edge passes over one filled level for every 20 anions, which in oxides usually puts it 0.2 to 0.7 eV under the highest, and with nitrogen can put it further. Its conduction edge passes over up to as many empty levels that are spread over fewer than ten atoms.", "run_times": ["r²SCAN and HSE06 on the channel in our DFT code, 2 runs (3 to 12 atoms): 24 to 45 s each on 16 vCPUs (AMD EPYC, Intel Xeon).", "melt, quench and vibrations of the glass with PET-MAD, 6 runs (104 atoms): 1,430 to 1,929 s each on 4 vCPUs (AMD EPYC).", "r²SCAN relaxation of the glass in our DFT code, 6 runs (104 atoms): 166 to 786 s each on 16 vCPUs (AMD EPYC, Intel Xeon).", "levels of the glass in our DFT code, once with HSE06 and twice with dielectric-dependent PBE0, 6 runs (104 atoms): 301 to 602 s each on 16 vCPUs (AMD EPYC, Intel Xeon).", "melt and quench of the film with PET-MAD, 16 runs (129 atoms): 1,291 to 2,322 s each on 4 vCPUs (AMD EPYC, Intel Xeon).", "relaxation of the sheet on the film with PET-MAD and D3, 16 runs (165 atoms): 507 to 794 s each on 4 vCPUs (AMD EPYC).", "r²SCAN+rVV10 relaxation of the stack in our DFT code, 16 runs (165 atoms): 110 to 261 s each on 16 vCPUs (AMD EPYC, Intel Xeon)."]}